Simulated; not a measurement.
{"formula": "Cs2AcBiS4", "space_group": "P2/m", "property": "band gap", "method": {"name": "HSE06, without phonons or spin–orbit coupling, but for the values that name the coupling", "program": "dft", "known_error": "In our tests on 56 compounds of Tl, Pb or Bi, HSE06 without spin–orbit coupling missed the measured gap by 0.5 eV on average, and was usually too wide."}, "notes": ["The change that spin–orbit coupling makes to the gap is from HSE06 made self-consistent with it.", "In our tests on 16 gaps under 4 eV, HSE06 with the coupling was 0.2 eV narrower than measured on average, and it can be 1 eV narrower in an ionic crystal.", "Coordinates of k are in the reciprocal axes of the conventional cell."], "values": {"band_gap_eV": 2.51, "gap_type": "indirect", "valence_top_at": "zone-boundary point k = (0, 0.5, 0.5)", "conduction_bottom_at": "zone-boundary point k = (0, 0, 0.5)", "least_direct_gap_eV": 2.87, "least_direct_gap_at": "zone-boundary point k = (0.5, 0, 0)", "band_gap_with_spin_orbit_eV": 2.04, "least_direct_gap_with_spin_orbit_eV": 2.36}, "structure": {"cell": {"a": 7.442, "b": 4.314, "c": 8.434, "beta": 107.17}, "sites": [["Cs", "1a", 0, 0, 0], ["Cs", "1e", 0.5, 0.5, 0], ["Bi", "1f", 0, 0.5, 0.5], ["Ac", "1g", 0.5, 0, 0.5], ["S", "2m", 0.2208, 0, 0.6919], ["S", "2n", 0.2575, 0.5, 0.3049]], "relaxed_in": "r²SCAN+rVV10", "starting_structure": "a calculated one from the Alexandria database"}, "ground_state": {"method": "r²SCAN+rVV10", "program": "dft", "energy_above_hull_meV_per_atom": 8, "band_gap_eV": 2.15, "band_gap_with_spin_orbit_eV": 1.71, "magnetic_order": "none"}, "run_times": {"this_property": ["HSE06 single point with band energies, 2 runs (8 atoms): 13 s (48 k-points, bands at 4 k-points) and 14 s (18 k-points, bands at 2 k-points) on 16 vCPUs (AMD EPYC).", "HSE06+SOC single point with band energies (8 atoms, 18 k-points, bands at 2 k-points): 5.8 min on 32 vCPUs (Intel Xeon).", "Together these used 3.2 vCPU-hours."]}}